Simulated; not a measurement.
{"formula": "YZrCo8B2", "space_group": "Cmmm", "property": "orbital make-up of the electronic states", "method": {"name": "r²SCAN, with Löwdin's projections of the states", "program": "our DFT code", "known_error": "In our tests on 61 crystals, our DFT code and VASP agreed within 0.05 eV on a centre and 1 point on a share nine times in ten, but another choice of orbitals often changes a share by 10 to 60% of itself, and typically moves a centre by 0.1 eV, or by 0.3 for an early metal's d and 0.7 for a metal's p."}, "notes": ["Our DFT code projects the states on free atoms' orbitals, made orthogonal by Löwdin's method, and our own script averages over energy, so counts and shares are approximate.", "A shell's centre is the mean energy of the middle 80% of its filled states, over all its element's atoms, and its marks are the means around their 10% and 90% points. Its count includes its share of the bonds, so a formally empty shell has one too.", "Energies are from the Fermi level, and states are counted down to −12 eV, or −17 for Y 4d, Zr 4d and B 2p. A shell may have gaps between its marks, so its centre is a mean and needn't be a level. Weight in a distant band can pull a mark far out, and the centre too.", "Densities of states are of both spins, and are converged to about 5%, except beside narrow peaks and in dips. Those at the Fermi level are averaged over about 0.1 eV, so beside a steep edge they take in its tail.", "The rest of the states lies in shells that aren't named, such as most elements' outer s, or in no orbital, as between the atoms. Most metals' empty p shells aren't projected on, so their neighbours' counts and shares take in part of that weight.", "The d shell of Y is wide enough to take in part of the neighbours' states, so its weight in the filled states and at the Fermi level can be too high.", "The remaining notes are on the crystal's structure and ground state.", "r²SCAN puts the magnetic metals Cr, Fe and Co too low in energy beside many of their compounds, so one that has been made can seem unstable, most of all where that element is among its competing phases.", "r²SCAN can give a metal moments that are too large, or that the real one lacks, and can choose the wrong order."], "structure": {"cell": {"a": 5.025, "b": 8.43, "c": 6.802}, "sites": [["Y", "2a", 0, 0, 0], ["Zr", "2d", 0, 0, 0.5], ["Co", "4i", 0, 0.3311, 0], ["Co", "4l", 0, 0.5, 0.2825], ["Co", "8m", 0.25, 0.25, 0.2892], ["B", "4j", 0, 0.3328, 0.5]], "relaxed_in": "r²SCAN", "starting_structure": "a calculated one, made by putting other elements into a structure from the Materials Project or the Crystallography Open Database and relaxing it with the learned potential PET-OMat"}, "values": {"filled_shells": {"Y 4d": {"electrons_per_atom": 2.3, "centre_eV": -2.72, "lower_mark_eV": -5.1, "upper_mark_eV": -0.7}, "Zr 4d": {"electrons_per_atom": 3.0, "centre_eV": -2.69, "lower_mark_eV": -6.5, "upper_mark_eV": -0.6}, "Co 3d": {"electrons_per_atom": 7.8, "centre_eV": -2.57, "lower_mark_eV": -4.6, "upper_mark_eV": -0.7}, "B 2p": {"electrons_per_atom": 2.8, "centre_eV": -4.32, "lower_mark_eV": -6.7, "upper_mark_eV": -1.3}}, "states_at_the_fermi_level_per_eV_per_atom": 0.8, "mean_states_per_eV_per_atom_in_ranges_from_the_fermi_level": {"−1.5 to 0 eV": 0.94, "−0.3 to 0 eV": 0.94, "0 to 0.3 eV": 0.68, "0 to 1.5 eV": 0.79}, "shares_at_the_fermi_level_percent": {"Co 3d": 79, "Zr 4d": 5, "B 2p": 5, "Y 4d": 3, "the rest": 7}, "states_at_the_fermi_level_per_eV_per_atom_of_its_element": {"Y 4d": 0.32, "Zr 4d": 0.52, "Co 3d": 0.95, "B 2p": 0.22}}, "ground_state": {"method": "r²SCAN", "program": "our DFT code", "energy_above_hull_meV_per_atom": 91, "magnetic_order": "antiferromagnetic"}, "notes_on_the_results": {"notes": ["Within 1.5 eV of the Fermi level the density of states, per eV and atom and averaged over about 0.1 eV, is highest (1.29) at −1.40 eV. Within 1.5 eV of the Fermi level it is lowest (0.58) at +1.35 eV."]}, "run_times": {"this_property": ["Our DFT code, r²SCAN single point with density of states (24 atoms, 192 k-points, 1,125-point k-mesh for the density of states, spin-polarised): 1.8 min on 16 vCPUs (AMD EPYC)."]}}